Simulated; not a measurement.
{"reaction": "SiH3Me + NH3 → SiH2Me(NH2) + H2", "what": "Exchange of H in methylsilane with NH3, in the gas", "ligands": {"Me": "methyl", "NH2": "amido"}, "about": "Each species is calculated as one uncharged molecule in vacuum, in its lowest form found, whatever its form in a real solid, liquid or vapour. Molecules are chosen to fill series, and some have never been made.", "series": ["Exchange of X in SiMeX3 with NH3, in the gas", "Exchange of H in SiH3Z with NH3, in the gas", "Exchange of H in SiH3Me with a co-reactant, in the gas"], "method": {"program": "The DFT code, in Gaussian basis sets, with all electrons and scalar relativity (X2C).", "structures": "Shapes, conformers and spins were searched with the learned potential OrbMol-v2. The lowest few of each spin were then relaxed in PBE0-D3(BJ), which also gave the harmonic vibrations. That used x2c-TZVPPall on C and H, and the energies' basis on other atoms.", "energies": "Single points on those structures, each with a search for lower electronic states, in x2c-TZVPPall (quadruple zeta from K on) with added diffuse functions, and with no counterpoise correction. Open shells are unrestricted, and so is a singlet where that lowers it. Each species has the spin that is lowest in ωB97M-V, which is the main method. ωB97M(2) is a double hybrid.", "CCSD(T)": "On restricted Hartree–Fock orbitals, in x2c-TZVPPall, plus MP2's change on going to x2c-QZVPPall with added diffuse functions. Hf to Hg instead have cc-pwCVTZ-PP and cc-pwCVQZ-PP, with core potentials. The valence is correlated, with any shells just under it, and the rest is frozen. It isn't extrapolated to a complete basis.", "thermal_terms": "An ideal gas at 1 bar, of rigid rotors with PBE0-D3(BJ)'s unscaled harmonic vibrations. The entropy of modes under about 100 cm⁻¹ is damped by Grimme's formula. Only one conformer counts, so entropies and free energies of floppy molecules are rough. All the methods share these terms, and the spin–orbit shift.", "charges_and_bond_orders": "Intrinsic charges and spin populations come from the DFT code's own form of intrinsic atomic orbitals, and bond orders are Wiberg–Mayer indices in similar orbitals.", "spin_orbit_coupling": "Only degenerate radicals' first-order lowering is counted, from their PBE0 orbitals, or for a free atom from the DFT code's built-in PBE atom."}, "check_against_measurements": "On 30 measured exchange enthalpies (nearly all the mean, per ligand, of replacing all of a centre's halides, methyls or hydrides with HF or water), ωB97M-V is off by a mean of 5 kJ/mol (11%), and passes the marks that were set beforehand. Its changes between like molecules are 19% off, and 58 of the 58 clear ones have the right sign. The other methods' mean errors are PBE0-D3(BJ) 15% on 32, r²SCAN-D4 10% on 32, ωB97M(2) 9.7%, CCSD(T) 7.6%. Cases that the two ωB97M functionals were probably fitted to don't count for those.", "check_of_the_search": "Of 139 random reactions that were searched again, with 2.5 times the effort and other random starts, 0 of 263 species and 2 of 32 saddles came out over 4 kJ/mol lower. The largest fall in a barrier was 41 kJ/mol (13%). The reaction enthalpies moved by a mean of 0.1 kJ/mol (0.04%). That leaves out 1 whose repeat hadn't ended.", "products_less_reactants": {"enthalpy_at_298_K_kJ_per_mol": {"ωB97M-V": -37.4, "PBE0-D3(BJ)": -32.4, "r²SCAN-D4": -39.0, "ωB97M(2)": -36.3, "CCSD(T)": -37.6}, "agreement": "The 5 values agree on its sign. They span 7 kJ/mol, or 18% of ωB97M-V's.", "its_parts_kJ_per_mol": {"ωB97M-V electronic energy": -24.5, "spin–orbit shift": 0.0, "PBE0-D3(BJ) zero-point energy": -15.5, "heating to 298 K": 2.7}, "PBE0-D3(BJ)_entropy_at_298_K_J_per_mol_K": -10, "ωB97M-V_Gibbs_energy_at_1_bar_kJ_per_mol": {"298 K": -34, "500 K": -33, "700 K": -34}, "D3(BJ)_dispersion's_part_of_PBE0's_value_kJ_per_mol": -3.3}, "barrier": {"path": "One step, in the reactant's spin, in which one molecule of the co-reactant binds to the centre, and passes a hydrogen to the leaving ligand's donor atom. No other mechanism was searched, and one may be faster. Any complex of the two reactants isn't calculated here. Where a Lewis acid meets a base such as NH3 or H2O, the barrier from their complex can be higher by 100 kJ/mol or more.", "search": "It's the lowest found in 16 tries with the learned potential OrbMol-v2, refined in PBE0-D3(BJ). It was followed downhill to both sides in PBE0-D3(BJ) too.", "check_against_measurements": "This kind of step is unchecked, as the check had no such case. A check on 9 measured activation energies (of β-hydride elimination from alkyls of B, Al and Ga, and of the decay of SiH4, Si2H6 and GeH4) missed its marks, as only 5 gave a saddle in PBE0. With ωB97M-V added for such saddles, 9 of the same cases give one, and ωB97M-V is off by a mean of 10 kJ/mol (6.3%), and most on Si2H6, whose saddle lies under its products. Its changes between like molecules are 83% off, and too few are clear for a verdict.", "from_the_separate_reactants_to_the_saddle_without_tunnelling": {"enthalpy_at_298_K_kJ_per_mol": {"ωB97M-V": 168.2, "PBE0-D3(BJ)": 153.6, "r²SCAN-D4": 153.1, "ωB97M(2)": 175.3, "CCSD(T)": 177.5}, "agreement": "The 5 values agree on its sign. They span 24 kJ/mol, or 14% of ωB97M-V's.", "its_parts_kJ_per_mol": {"ωB97M-V electronic energy": 177.9, "spin–orbit shift": 0.0, "PBE0-D3(BJ) zero-point energy": -4.7, "heating to 298 K": -5.1}, "PBE0-D3(BJ)_entropy_at_298_K_J_per_mol_K": -132, "ωB97M-V_Gibbs_energy_at_1_bar_kJ_per_mol": {"298 K": 207, "500 K": 235, "700 K": 262}, "D3(BJ)_dispersion's_part_of_PBE0's_value_kJ_per_mol": -8.2}, "saddle_in_PBE0-D3(BJ)": {"imaginary_wavenumber_cm⁻¹": 1295, "breaking": [{"bond": "N–H", "length_Å": 1.185, "order": 0.52}, {"bond": "Si–H", "length_Å": 1.907, "order": 0.3}], "forming": [{"bond": "H–H", "length_Å": 1.178, "order": 0.3}, {"bond": "Si–N", "length_Å": 1.884, "order": 0.6}], "moving_hydrogen's_intrinsic_charge_e": 0.26, "centre's_intrinsic_charge_e": 0.87, "atoms_Å": "Si 0.000 0.000 0.000; H -0.034 -1.191 -0.882; H -0.302 0.959 -1.620; H -0.129 -0.644 1.369; C 1.543 1.038 0.198; H 2.208 0.606 0.949; H 2.066 1.151 -0.751; H 1.264 2.040 0.536; N -1.657 0.890 0.106; H -1.264 1.173 -0.975; H -2.478 0.302 0.198; H -1.704 1.645 0.782"}}, "rates": {"method": "Transition-state theory for this one path, with no tunnelling or recrossing, for a free precursor molecule in 100 Pa of the co-reactant. It's capped where the step or its reverse would outrun the collisions of hard spheres 5 Å across. Where the two bind by over about 90 kJ/mol, most of the precursor can be held as their complex, and reacts more slowly than this. It's the forward rate alone, in the high-pressure limit, so a small molecule at a reactor's pressure can be far slower, and a surface far faster. The rates aren't checked against measurements, and an error of 10 kJ/mol changes one 8-fold at 300 °C. The methods share their entropies, whose error can be tenfold too, and isn't in the spread.", "200 °C": {"log10_of_the_rate_per_s": {"ωB97M-V": -15.5, "PBE0-D3(BJ)": -13.9, "r²SCAN-D4": -13.9, "ωB97M(2)": -16.3, "CCSD(T)": -16.6}, "spread_across_methods_in_powers_of_ten": 2.7, "in_ωB97M-V": {"set_by": "the saddle", "ΔH_kJ_per_mol": 168, "log10_of_the_prefactor_of_exp(−ΔH/RT)_per_s": 3.1}}, "300 °C": {"log10_of_the_rate_per_s": {"ωB97M-V": -12.2, "PBE0-D3(BJ)": -10.9, "r²SCAN-D4": -10.9, "ωB97M(2)": -12.9, "CCSD(T)": -13.1}, "spread_across_methods_in_powers_of_ten": 2.2, "in_ωB97M-V": {"set_by": "the saddle", "ΔH_kJ_per_mol": 169, "log10_of_the_prefactor_of_exp(−ΔH/RT)_per_s": 3.2}}, "400 °C": {"log10_of_the_rate_per_s": {"ωB97M-V": -9.9, "PBE0-D3(BJ)": -8.8, "r²SCAN-D4": -8.7, "ωB97M(2)": -10.4, "CCSD(T)": -10.6}, "spread_across_methods_in_powers_of_ten": 1.9, "in_ωB97M-V": {"set_by": "the saddle", "ΔH_kJ_per_mol": 170, "log10_of_the_prefactor_of_exp(−ΔH/RT)_per_s": 3.3}}}, "species": [{"species": "SiH3Me", "name": "methylsilane", "formula": "CH6Si", "spin": "singlet", "starts_relaxed": {"by the learned potential": 16, "by DFT, until clearly higher": 3}, "in_PBE0-D3(BJ)": {"bonds_to_the_centre": [{"ligand": "H", "count": 3, "distances_Å": {"Si–H": 1.487}, "bond_order": 0.96, "relaxed_force_constant_N_per_m": 280, "ligand's_intrinsic_charge_e": -0.13}, {"ligand": "Me", "count": 1, "distances_Å": {"Si–C": 1.87}, "bond_order": 0.95, "relaxed_force_constant_N_per_m": 289, "ligand's_intrinsic_charge_e": -0.27}], "angles_degrees": {"C–Si–H": [111], "H–Si–H": [108]}, "centre's_charge_e": {"intrinsic": 0.65, "Bader": 2.72}, "dipole_moment_D": 0.82, "highest_filled_level_eV": -9.23, "orbital_gap_eV": 9.03, "zero_point_energy_kJ_per_mol": 159.6, "entropy_at_298_K_J_per_mol_K": 255, "strongest_harmonic_infrared_bands_[cm⁻¹,km/mol]": [[515, 17], [880, 124], [934, 200], [951, 71], [2213, 326]], "atoms_Å": "Si 0.000 0.000 0.000; H 0.834 -1.147 -0.449; H -0.952 0.337 -1.092; H -0.787 -0.435 1.185; C 1.072 1.473 0.422; H 1.771 1.227 1.223; H 1.650 1.793 -0.446; H 0.460 2.315 0.752"}}, {"species": "NH3", "name": "ammonia", "formula": "H3N", "smiles": "N", "spin": "singlet"}, {"species": "SiH2Me(NH2)", "name": "amino(methyl)silane", "formula": "CH7NSi", "spin": "singlet", "starts_relaxed": {"by the learned potential": 24, "by DFT, until clearly higher": 2}, "in_PBE0-D3(BJ)": {"bonds_to_the_centre": [{"ligand": "H", "count": 2, "distances_Å": {"Si–H": 1.496}, "bond_order": 0.88, "relaxed_force_constant_N_per_m": 265, "ligand's_intrinsic_charge_e": -0.18}, {"ligand": "Me", "count": 1, "distances_Å": {"Si–C": 1.864}, "bond_order": 0.91, "relaxed_force_constant_N_per_m": 294, "ligand's_intrinsic_charge_e": -0.29}, {"ligand": "NH2", "count": 1, "distances_Å": {"Si–N": 1.725}, "bond_order": 0.9, "relaxed_force_constant_N_per_m": 381, "ligand's_intrinsic_charge_e": -0.37}], "angles_degrees": {"C–Si–H": [108, 112], "C–Si–N": [109], "H–Si–H": [107], "H–Si–N": [106, 115]}, "centre's_charge_e": {"intrinsic": 0.99, "Bader": 2.87}, "dipole_moment_D": 0.95, "highest_filled_level_eV": -7.28, "orbital_gap_eV": 7.05, "zero_point_energy_kJ_per_mol": 208.4, "entropy_at_298_K_J_per_mol_K": 308, "strongest_harmonic_infrared_bands_[cm⁻¹,km/mol]": [[403, 169], [949, 241], [977, 106], [2153, 189], [2206, 128]], "atoms_Å": "Si 0.000 0.000 0.000; H 1.370 0.383 -0.463; H -0.962 0.890 -0.704; C -0.067 0.231 1.848; H -1.072 0.046 2.228; H 0.620 -0.455 2.350; H 0.226 1.248 2.119; N -0.464 -1.614 -0.392; H 0.033 -2.391 0.013; H -0.739 -1.832 -1.336"}}, {"species": "H2", "name": "hydrogen", "formula": "H2", "smiles": "[H][H]", "spin": "singlet"}], "run_times": ["search over shapes, conformers and spins, with the learned potential OrbMol-v2, 4 runs (2 to 10 atoms): 10 to 20 s each on 4 vCPUs (AMD EPYC).", "PBE0-D3(BJ) relaxations and vibrations, in the DFT code, 4 runs (2 to 10 atoms): 3 to 51 s each on 4 vCPUs (AMD EPYC).", "single points in four functionals, with PBE0's charges and bond orders, in the DFT code, 5 runs (2 to 12 atoms): 10 to 46 s each on 4 vCPUs (AMD EPYC).", "CCSD(T) in a triple-zeta basis, and MP2 in a quadruple-zeta one, in the DFT code, 3 runs (8 to 12 atoms): 5 to 26 s each on 8 vCPUs (AMD EPYC).", "CCSD(T) in a triple-zeta basis, and MP2 in a quadruple-zeta one, in the DFT code, 2 runs (2 to 4 atoms): 3 s each on 4 vCPUs (AMD EPYC).", "search for the saddle point, with the learned potential OrbMol-v2 (12 atoms): 121 s on 4 vCPUs (AMD EPYC).", "PBE0-D3(BJ) saddle search and vibrations, in the DFT code (12 atoms): 86 s on 4 vCPUs (AMD EPYC)."]}